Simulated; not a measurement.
{"material": "amorphous Si₁O₁.₇₁N₀.₁₉ on 4H-SiC", "family": "amorphous insulators on GaN and silicon carbide", "design": {"channel": "4H-SiC", "host": "Si", "guest": "Si", "share": 0.5, "nitrogen": 0.1}, "what": "one periodic stack of amorphous Si₁O₁.₇₁N₀.₁₉ and 4H-SiC(0001), with two interfaces", "formula": "C120H24N8O76Si158", "method": "Quenched from the melt with the learned potential PET-MAD, and partly relaxed in r²SCAN with the channel's inner planes held. The barriers use this stack's line-up, HSE06 edges for the channel, and dielectric-dependent PBE0 edges for the vibrating glass. The channel is two mirrored halves, whose backs are capped with hydrogen and face each other across a gap.", "check_against_measurements": {"summary": "Barriers for holes were compared with 18 photoemission values from three groups, mostly of simple oxides on GaN. A change of insulator within one group's values was 0.63 eV off, against 1.03 eV for predicting no change, but among the metal oxides alone it was hardly better than predicting no change. Barriers for electrons failed the same check (1.6 eV off, no better than no change), and oxynitrides, the interface's own dipole and the other properties are unchecked.", "properties": {"barrier for holes": {"bar": "missed, with an error in a change of 0.63 eV, where 0.5 was allowed and predicting no change gives 1.03", "least_change_taken_as_resolved": "0.65 eV"}}, "failed": {"barrier for electrons": "an error in a change of 1.63 eV, against a bar of 0.50 and 1.60 for predicting no change"}}, "known_limit": "Against 12 measured cases on GaN and SiC, ten of this method's conduction edges were within about 0.8 eV, as often high as low. MgO's was about 3 eV too low, and that of an oxide of Al and Ti 1.5 eV too high. So a change in the barrier for electrons between insulators was no better than predicting none.", "caveats": ["By our own rule, a cell is partly crystallised if its cations' strongest Bragg peak is over half a perfect crystal's. Glassy ones have 0.15 to 0.4 of it, and some lie between.", "The hybrid's gaps of these glasses can miss those of real films by about 2 eV either way. Silica's is 9.9 eV against a measured 8.9 (Afanas'ev and Stesmans, 2000), and MgO's barriers on GaN are 2.3 eV for holes and 0.1 for electrons, against a measured 1.2 and 2.8 (Supardan and colleagues, 2019)."], "against_photoemission": "This very pair wasn't compared. In the check's SiO₂ on 4H-SiC, the insulator's conduction edge over the channel's valence edge is 0.13 eV above one group's measured value, and the barrier for holes is 0.88 eV above one group's measured value. Nitrogen moves the valence edge, and this design may miss by another amount.", "quench_ps": 13.8, "partly_crystallised": false, "strongest_bragg_peak_of_the_cations": 0.26, "barriers_ev": {"electrons": 2.985, "holes": 2.424}, "r2scan_gap_at_one_k_point_ev": 0.015, "largest_force_left_ev_angstrom": 0.145, "structure_from_learned_potential": {"lattice_angstrom": [[9.228, 5.328, 0.0], [-9.228, 5.328, 0.0], [0.0, 0.0, 46.414]], "sites_fractional": [["Si", 1.0, 0.5018, 0.5893], ["Si", 0.168, 0.8287, 0.5908], ["Si", 0.0133, 0.006, 0.5948], ["Si", 0.1696, 0.3402, 0.5904], ["Si", 0.336, 0.667, 0.5886], ["Si", 0.3297, 0.168, 0.5904], ["Si", 0.4969, 0.4999, 0.587], ["Si", 0.6714, 0.8335, 0.5918], ["Si", 0.5026, 0.006, 0.5907], ["Si", 0.6596, 0.3301, 0.5899], ["Si", 0.8291, 0.6668, 0.5896], ["Si", 0.8359, 0.1653, 0.5931], ["C", 0.1688, 0.6667, 0.5755], ["C", 0.3315, 0.9999, 0.5772], ["C", 0.1669, 0.1713, 0.5771], ["C", 0.3323, 0.5016, 0.5741], ["C", 0.5045, 0.8379, 0.578], ["C", 0.4961, 0.3318, 0.5755], ["C", 0.6653, 0.6676, 0.5753], ["C", 0.8398, 0.999, 0.5787], ["C", 0.6691, 0.1683, 0.5766], ["C", 0.8297, 0.499, 0.5771], ["C", 0.0023, 0.834, 0.5781], ["C", 0.0006, 0.3348, 0.5773], ["Si", 0.1671, 0.6667, 0.5357], ["Si", 0.3328, 0.9999, 0.5366], ["Si", 0.166, 0.1672, 0.5367], ["Si", 0.3325, 0.4998, 0.535], ["Si", 0.5016, 0.8347, 0.5368], ["Si", 0.4989, 0.3324, 0.5357], ["Si", 0.6667, 0.6675, 0.5357], ["Si", 0.8352, 0.9998, 0.5377], ["Si", 0.6675, 0.1668, 0.5366], ["Si", 0.8323, 0.4994, 0.5364], ["Si", 0.0005, 0.8343, 0.5371], ["Si", 0.9999, 0.3331, 0.5368], ["C", 0.1667, 0.5, 0.5227], ["C", 0.3333, 0.8333, 0.5227], ["C", 0.1667, 1.0, 0.5227], ["C", 0.3333, 0.3333, 0.5227], ["C", 0.5, 0.6667, 0.5227], ["C", 0.5, 0.1667, 0.5227], ["C", 0.6667, 0.5, 0.5227], ["C", 0.8333, 0.8333, 0.5227], ["C", 0.6667, 1.0, 0.5227], ["C", 0.8333, 0.3333, 0.5227], ["C", 0.0, 0.6667, 0.5227], ["C", 0.0, 0.1667, 0.5227], ["Si", 0.1667, 0.5, 0.4819], ["Si", 0.3333, 0.8333, 0.4819], ["Si", 0.1667, 1.0, 0.4819], ["Si", 0.3333, 0.3333, 0.4819], ["Si", 0.5, 0.6667, 0.4819], ["Si", 0.5, 0.1667, 0.4819], ["Si", 0.6667, 0.5, 0.4819], ["Si", 0.8333, 0.8333, 0.4819], ["Si", 0.6667, 1.0, 0.4819], ["Si", 0.8333, 0.3333, 0.4819], ["Si", 0.0, 0.6667, 0.4819], ["Si", 0.0, 0.1667, 0.4819], ["C", 0.1667, 0.6667, 0.4683], ["C", 0.3333, 0.0, 0.4683], ["C", 0.1667, 0.1667, 0.4683], ["C", 0.3333, 0.5, 0.4683], ["C", 0.5, 0.8333, 0.4683], ["C", 0.5, 0.3333, 0.4683], ["C", 0.6667, 0.6667, 0.4683], ["C", 0.8333, 0.0, 0.4683], ["C", 0.6667, 0.1667, 0.4683], ["C", 0.8333, 0.5, 0.4683], ["C", 0.0, 0.8333, 0.4683], ["C", 0.0, 0.3333, 0.4683], ["Si", 0.1667, 0.6667, 0.4277], ["Si", 0.3333, 0.0, 0.4277], ["Si", 0.1667, 0.1667, 0.4277], ["Si", 0.3333, 0.5, 0.4277], ["Si", 0.5, 0.8333, 0.4277], ["Si", 0.5, 0.3333, 0.4277], ["Si", 0.6667, 0.6667, 0.4277], ["Si", 0.8333, 0.0, 0.4277], ["Si", 0.6667, 0.1667, 0.4277], ["Si", 0.8333, 0.5, 0.4277], ["Si", 0.0, 0.8333, 0.4277], ["Si", 0.0, 0.3333, 0.4277], ["C", 1.0, 0.5, 0.4142], ["C", 0.1667, 0.8333, 0.4142], ["C", 0.0, 0.0, 0.4142], ["C", 0.1667, 0.3333, 0.4142], ["C", 0.3333, 0.6667, 0.4142], ["C", 0.3333, 0.1667, 0.4142], ["C", 0.5, 0.5, 0.4142], ["C", 0.6667, 0.8333, 0.4142], ["C", 0.5, 1.0, 0.4142], ["C", 0.6667, 0.3333, 0.4142], ["C", 0.8333, 0.6667, 0.4142], ["C", 0.8333, 0.1667, 0.4142], ["Si", 1.0, 0.5, 0.3734], ["Si", 0.1667, 0.8333, 0.3734], ["Si", 0.0, 0.0, 0.3734], ["Si", 0.1667, 0.3333, 0.3734], ["Si", 0.3333, 0.6667, 0.3734], ["Si", 0.3333, 0.1667, 0.3734], ["Si", 0.5, 0.5, 0.3734], ["Si", 0.6667, 0.8333, 0.3734], ["Si", 0.5, 1.0, 0.3734], ["Si", 0.6667, 0.3333, 0.3734], ["Si", 0.8333, 0.6667, 0.3734], ["Si", 0.8333, 0.1667, 0.3734], ["C", 0.1667, 0.6667, 0.3598], ["C", 0.3333, 0.0, 0.3598], ["C", 0.1667, 0.1667, 0.3598], ["C", 0.3333, 0.5, 0.3598], ["C", 0.5, 0.8333, 0.3598], ["C", 0.5, 0.3333, 0.3598], ["C", 0.6667, 0.6667, 0.3598], ["C", 0.8333, 0.0, 0.3598], ["C", 0.6667, 0.1667, 0.3598], ["C", 0.8333, 0.5, 0.3598], ["C", 0.0, 0.8333, 0.3598], ["C", 0.0, 0.3333, 0.3598], ["H", 0.1667, 0.6667, 0.3368], ["H", 0.3333, 0.0, 0.3368], ["H", 0.1667, 0.1667, 0.3368], ["H", 0.3333, 0.5, 0.3368], ["H", 0.5, 0.8333, 0.3368], ["H", 0.5, 0.3333, 0.3368], ["H", 0.6667, 0.6667, 0.3368], ["H", 0.8333, 0.0, 0.3368], ["H", 0.6667, 0.1667, 0.3368], ["H", 0.8333, 0.5, 0.3368], ["H", 0.0, 0.8333, 0.3368], ["H", 0.0, 0.3333, 0.3368], ["Si", 0.0038, 0.5056, 0.0005], ["Si", 0.1668, 0.8396, 0.9998], ["Si", 0.0019, 0.0066, 0.0006], ["Si", 0.1661, 0.3393, 0.0018], ["Si", 0.3346, 0.6695, 0.0004], ["Si", 0.3321, 0.1788, 0.9966], ["Si", 0.5001, 0.5001, 0.9989], ["Si", 0.6625, 0.8324, 0.9997], ["Si", 0.5062, 0.0098, 0.9986], ["Si", 0.6704, 0.3373, 0.0011], ["Si", 0.8371, 0.678, 0.9995], ["Si", 0.8318, 0.1711, 0.0003], ["C", 0.1692, 0.6728, 0.0134], ["C", 0.3357, 0.0087, 0.0108], ["C", 0.1668, 0.1731, 0.0137], ["C", 0.3341, 0.5025, 0.0142], ["C", 0.4993, 0.8387, 0.013], ["C", 0.501, 0.3358, 0.0127], ["C", 0.6665, 0.6682, 0.0133], ["C", 0.8312, 0.0019, 0.0124], ["C", 0.6683, 0.1709, 0.0151], ["C", 0.837, 0.5081, 0.0124], ["C", 0.002, 0.8402, 0.0146], ["C", 0.9994, 0.3369, 0.0141], ["Si", 0.1673, 0.668, 0.0542], ["Si", 0.3341, 0.0023, 0.0531], ["Si", 0.1672, 0.1678, 0.0544], ["Si", 0.3336, 0.5002, 0.0546], ["Si", 0.4997, 0.8345, 0.0539], ["Si", 0.4996, 0.3333, 0.0537], ["Si", 0.6666, 0.6667, 0.054], ["Si", 0.8325, 0.9998, 0.0539], ["Si", 0.6666, 0.1669, 0.0548], ["Si", 0.8341, 0.5018, 0.0539], ["Si", 0.0002, 0.8345, 0.0546], ["Si", 0.9997, 0.3337, 0.0547], ["C", 0.1667, 0.5, 0.0677], ["C", 0.3333, 0.8333, 0.0677], ["C", 0.1667, 1.0, 0.0677], ["C", 0.3333, 0.3333, 0.0677], ["C", 0.5, 0.6667, 0.0677], ["C", 0.5, 0.1667, 0.0677], ["C", 0.6667, 0.5, 0.0677], ["C", 0.8333, 0.8333, 0.0677], ["C", 0.6667, 1.0, 0.0677], ["C", 0.8333, 0.3333, 0.0677], ["C", 0.0, 0.6667, 0.0677], ["C", 0.0, 0.1667, 0.0677], ["Si", 0.1667, 0.5, 0.1085], ["Si", 0.3333, 0.8333, 0.1085], ["Si", 0.1667, 1.0, 0.1085], ["Si", 0.3333, 0.3333, 0.1085], ["Si", 0.5, 0.6667, 0.1085], ["Si", 0.5, 0.1667, 0.1085], ["Si", 0.6667, 0.5, 0.1085], ["Si", 0.8333, 0.8333, 0.1085], ["Si", 0.6667, 1.0, 0.1085], ["Si", 0.8333, 0.3333, 0.1085], ["Si", 0.0, 0.6667, 0.1085], ["Si", 0.0, 0.1667, 0.1085], ["C", 0.1667, 0.6667, 0.1221], ["C", 0.3333, 0.0, 0.1221], ["C", 0.1667, 0.1667, 0.1221], ["C", 0.3333, 0.5, 0.1221], ["C", 0.5, 0.8333, 0.1221], ["C", 0.5, 0.3333, 0.1221], ["C", 0.6667, 0.6667, 0.1221], ["C", 0.8333, 0.0, 0.1221], ["C", 0.6667, 0.1667, 0.1221], ["C", 0.8333, 0.5, 0.1221], ["C", 0.0, 0.8333, 0.1221], ["C", 0.0, 0.3333, 0.1221], ["Si", 0.1667, 0.6667, 0.1628], ["Si", 0.3333, 0.0, 0.1628], ["Si", 0.1667, 0.1667, 0.1628], ["Si", 0.3333, 0.5, 0.1628], ["Si", 0.5, 0.8333, 0.1628], ["Si", 0.5, 0.3333, 0.1628], ["Si", 0.6667, 0.6667, 0.1628], ["Si", 0.8333, 0.0, 0.1628], ["Si", 0.6667, 0.1667, 0.1628], ["Si", 0.8333, 0.5, 0.1628], ["Si", 0.0, 0.8333, 0.1628], ["Si", 0.0, 0.3333, 0.1628], ["C", 1.0, 0.5, 0.1762], ["C", 0.1667, 0.8333, 0.1762], ["C", 0.0, 0.0, 0.1762], ["C", 0.1667, 0.3333, 0.1762], ["C", 0.3333, 0.6667, 0.1762], ["C", 0.3333, 0.1667, 0.1762], ["C", 0.5, 0.5, 0.1762], ["C", 0.6667, 0.8333, 0.1762], ["C", 0.5, 1.0, 0.1762], ["C", 0.6667, 0.3333, 0.1762], ["C", 0.8333, 0.6667, 0.1762], ["C", 0.8333, 0.1667, 0.1762], ["Si", 1.0, 0.5, 0.217], ["Si", 0.1667, 0.8333, 0.217], ["Si", 0.0, 0.0, 0.217], ["Si", 0.1667, 0.3333, 0.217], ["Si", 0.3333, 0.6667, 0.217], ["Si", 0.3333, 0.1667, 0.217], ["Si", 0.5, 0.5, 0.217], ["Si", 0.6667, 0.8333, 0.217], ["Si", 0.5, 1.0, 0.217], ["Si", 0.6667, 0.3333, 0.217], ["Si", 0.8333, 0.6667, 0.217], ["Si", 0.8333, 0.1667, 0.217], ["C", 0.1667, 0.6667, 0.2306], ["C", 0.3333, 0.0, 0.2306], ["C", 0.1667, 0.1667, 0.2306], ["C", 0.3333, 0.5, 0.2306], ["C", 0.5, 0.8333, 0.2306], ["C", 0.5, 0.3333, 0.2306], ["C", 0.6667, 0.6667, 0.2306], ["C", 0.8333, 0.0, 0.2306], ["C", 0.6667, 0.1667, 0.2306], ["C", 0.8333, 0.5, 0.2306], ["C", 0.0, 0.8333, 0.2306], ["C", 0.0, 0.3333, 0.2306], ["H", 0.1667, 0.6667, 0.2536], ["H", 0.3333, 0.0, 0.2536], ["H", 0.1667, 0.1667, 0.2536], ["H", 0.3333, 0.5, 0.2536], ["H", 0.5, 0.8333, 0.2536], ["H", 0.5, 0.3333, 0.2536], ["H", 0.6667, 0.6667, 0.2536], ["H", 0.8333, 0.0, 0.2536], ["H", 0.6667, 0.1667, 0.2536], ["H", 0.8333, 0.5, 0.2536], ["H", 0.0, 0.8333, 0.2536], ["H", 0.0, 0.3333, 0.2536], ["O", 0.4482, 0.4883, 0.7567], ["N", 0.0219, 0.0159, 0.9635], ["O", 0.6273, 0.604, 0.6677], ["O", 0.9606, 0.6614, 0.666], ["Si", 0.5542, 0.4522, 0.8892], ["N", 0.2538, 0.9205, 0.8308], ["Si", 0.0825, 0.6584, 0.6462], ["Si", 0.7137, 0.1084, 0.7146], ["O", 0.5284, 0.9673, 0.8287], ["O", 0.5096, 0.6862, 0.9171], ["O", 0.7206, 0.2185, 0.9167], ["O", 0.6762, 0.2068, 0.6657], ["O", 0.8616, 0.7155, 0.9647], ["O", 0.1602, 0.4827, 0.8273], ["Si", 0.1644, 0.3316, 0.8277], ["O", 0.0554, 0.5567, 0.8693], ["Si", 0.8273, 0.2039, 0.6604], ["Si", 0.2405, 0.3008, 0.7035], ["O", 0.6195, 0.313, 0.6239], ["N", 0.4018, 0.1234, 0.6695], ["O", 0.6311, 0.4849, 0.9206], ["O", 0.9551, 0.7619, 0.7165], ["O", 0.768, 0.1244, 0.798], ["Si", 0.9974, 0.9344, 0.781], ["Si", 0.8565, 0.1345, 0.7692], ["O", 0.2447, 0.3351, 0.7968], ["O", 0.2235, 0.0628, 0.8848], ["Si", 0.5025, 0.6923, 0.8826], ["Si", 0.5311, 0.6402, 0.7388], ["O", 0.7636, 0.1248, 0.856], ["O", 0.9584, 0.061, 0.7731], ["O", 0.8611, 0.8417, 0.6695], ["O", 0.9557, 0.3635, 0.6692], ["Si", 0.849, 0.207, 0.8276], ["O", 0.0201, 0.5024, 0.7182], ["O", 0.6787, 0.3264, 0.9662], ["Si", 0.4287, 0.0695, 0.7008], ["O", 0.2156, 0.7991, 0.8973], ["O", 0.478, 0.5002, 0.6214], ["Si", 0.21, 0.0816, 0.6548], ["Si", 0.0318, 0.5216, 0.8351], ["O", 0.8206, 0.1811, 0.9652], ["N", 0.3825, 0.3571, 0.904], ["O", 0.1761, 0.6243, 0.6695], ["O", 0.5403, 0.0381, 0.9637], ["O", 0.2659, 0.7978, 0.7479], ["O", 0.3381, 0.061, 0.7282], ["Si", 0.9784, 0.8031, 0.6828], ["O", 0.8817, 0.3728, 0.828], ["O", 0.2349, 0.5332, 0.7614], ["O", 0.6325, 0.8041, 0.9651], ["O", 0.1926, 0.4183, 0.6952], ["Si", 0.1276, 0.887, 0.8902], ["O", 0.8771, 0.7779, 0.7689], ["Si", 0.1699, 0.5108, 0.9503], ["O", 0.1758, 0.18, 0.6781], ["Si", 0.5834, 0.2106, 0.898], ["Si", 0.2338, 0.2212, 0.8884], ["O", 0.3381, 0.6515, 0.8743], ["O", 0.4125, 0.0168, 0.7817], ["O", 0.8086, 0.6674, 0.624], ["Si", 0.1955, 0.6405, 0.8896], ["O", 0.6005, 0.3375, 0.8749], ["O", 0.3231, 0.1641, 0.6254], ["O", 0.9331, 0.31, 0.7603], ["Si", 0.4675, 0.5435, 0.6811], ["O", 0.0205, 0.8592, 0.9175], ["O", 0.3384, 0.7555, 0.7988], ["O", 0.0051, 0.5249, 0.6236], ["O", 0.5611, 0.5857, 0.8701], ["N", 0.4936, 0.5016, 0.9621], ["N", 0.3174, 0.2165, 0.9605], ["O", 0.4887, 0.2083, 0.9256], ["O", 0.2071, 0.2796, 0.7383], ["O", 0.0611, 0.0174, 0.6285], ["O", 0.6743, 0.8127, 0.6269], ["O", 0.1489, 0.3387, 0.9634], ["Si", 0.3788, 0.9162, 0.8118], ["O", 0.9985, 0.2036, 0.8258], ["Si", 0.5977, 0.9963, 0.8602], ["O", 0.2218, 0.2881, 0.8568], ["O", 0.6037, 0.8561, 0.8717], ["Si", 0.2884, 0.9576, 0.7574], ["Si", 0.6823, 0.1883, 0.9507], ["O", 0.1978, 0.3711, 0.6253], ["Si", 0.5409, 0.1703, 0.6452], ["N", 0.3333, 0.6432, 0.9633], ["Si", 0.0839, 0.477, 0.689], ["Si", 0.3327, 0.7096, 0.766], ["Si", 0.1501, 0.1803, 0.9485], ["Si", 0.74, 0.7328, 0.6471], ["O", 0.499, 0.0262, 0.6253], ["O", 0.4982, 0.754, 0.7558], ["O", 0.7472, 0.2736, 0.7219], ["Si", 0.8393, 0.673, 0.7419], ["O", 0.1391, 0.9301, 0.6744], ["O", 0.3412, 0.6518, 0.6235], ["O", 0.6858, 0.655, 0.7318], ["O", 0.4713, 0.6481, 0.7066], ["O", 0.5195, 0.058, 0.8811], ["O", 0.0227, 0.6528, 0.8194], ["O", 0.5393, 0.0146, 0.7076], ["Si", 0.4687, 0.3528, 0.937], ["Si", 0.0093, 0.8536, 0.9514], ["O", 0.0304, 0.5055, 0.9655], ["O", 0.8109, 0.1013, 0.6886], ["Si", 0.3467, 0.5132, 0.638], ["O", 0.1703, 0.8038, 0.6258], ["N", 0.8409, 0.1564, 0.6278], ["Si", 0.0778, 0.8217, 0.8315], ["O", 0.8361, 0.5208, 0.7496], ["O", 0.1139, 0.187, 0.9149], ["O", 0.1478, 0.9683, 0.7656], ["O", 0.415, 0.3875, 0.6967], ["O", 0.1611, 0.5282, 0.9167], ["Si", 0.2765, 0.4039, 0.7645], ["O", 0.016, 0.8076, 0.8641], ["Si", 0.8844, 0.4039, 0.7392], ["O", 0.0013, 0.9025, 0.8146], ["O", 0.1451, 0.8386, 0.9648], ["O", 0.7476, 0.0445, 0.743], ["Si", 0.4986, 0.6572, 0.9507]]}, "structure_after_r2scan": {"lattice_angstrom": [[9.228, 5.328, 0.0], [-9.228, 5.328, 0.0], [0.0, 0.0, 46.414]], "sites_fractional": [["Si", 0.999, 0.4989, 0.5894], ["Si", 0.1667, 0.8247, 0.5911], ["Si", 0.0136, 0.0021, 0.5948], ["Si", 0.1697, 0.3369, 0.5905], ["Si", 0.3355, 0.664, 0.5889], ["Si", 0.3296, 0.1643, 0.5906], ["Si", 0.4967, 0.4965, 0.5871], ["Si", 0.6695, 0.8293, 0.5921], ["Si", 0.5008, 0.0013, 0.5904], ["Si", 0.6592, 0.3276, 0.5902], ["Si", 0.8285, 0.6641, 0.5898], ["Si", 0.835, 0.1641, 0.5922], ["C", 0.1678, 0.6631, 0.5758], ["C", 0.3302, 0.9961, 0.5775], ["C", 0.1663, 0.1677, 0.5774], ["C", 0.3319, 0.4987, 0.5743], ["C", 0.5035, 0.8343, 0.5782], ["C", 0.4959, 0.3287, 0.5758], ["C", 0.6647, 0.6645, 0.5756], ["C", 0.8387, 0.9947, 0.5791], ["C", 0.6677, 0.1651, 0.5767], ["C", 0.829, 0.4962, 0.5774], ["C", 0.001, 0.8305, 0.5783], ["C", 0.0001, 0.332, 0.5774], ["Si", 0.1672, 0.6663, 0.5358], ["Si", 0.3325, 0.9992, 0.5366], ["Si", 0.1662, 0.1668, 0.5367], ["Si", 0.3326, 0.4995, 0.5351], ["Si", 0.5014, 0.8339, 0.5367], ["Si", 0.4989, 0.3321, 0.5358], ["Si", 0.6665, 0.667, 0.5358], ["Si", 0.835, 0.9996, 0.5374], ["Si", 0.6675, 0.1667, 0.5364], ["Si", 0.8321, 0.4991, 0.5365], ["Si", 0.0006, 0.8338, 0.5371], ["Si", 0.0, 0.3328, 0.5365], ["C", 0.1667, 0.5, 0.5227], ["C", 0.3333, 0.8333, 0.5227], ["C", 0.1667, 1.0, 0.5227], ["C", 0.3333, 0.3333, 0.5227], ["C", 0.5, 0.6667, 0.5227], ["C", 0.5, 0.1667, 0.5227], ["C", 0.6667, 0.5, 0.5227], ["C", 0.8333, 0.8333, 0.5227], ["C", 0.6667, 1.0, 0.5227], ["C", 0.8333, 0.3333, 0.5227], ["C", 0.0, 0.6667, 0.5227], ["C", 0.0, 0.1667, 0.5227], ["Si", 0.1667, 0.5, 0.4819], ["Si", 0.3333, 0.8333, 0.4819], ["Si", 0.1667, 1.0, 0.4819], ["Si", 0.3333, 0.3333, 0.4819], ["Si", 0.5, 0.6667, 0.4819], ["Si", 0.5, 0.1667, 0.4819], ["Si", 0.6667, 0.5, 0.4819], ["Si", 0.8333, 0.8333, 0.4819], ["Si", 0.6667, 1.0, 0.4819], ["Si", 0.8333, 0.3333, 0.4819], ["Si", 0.0, 0.6667, 0.4819], ["Si", 0.0, 0.1667, 0.4819], ["C", 0.1667, 0.6667, 0.4683], ["C", 0.3333, 0.0, 0.4683], ["C", 0.1667, 0.1667, 0.4683], ["C", 0.3333, 0.5, 0.4683], ["C", 0.5, 0.8333, 0.4683], ["C", 0.5, 0.3333, 0.4683], ["C", 0.6667, 0.6667, 0.4683], ["C", 0.8333, 0.0, 0.4683], ["C", 0.6667, 0.1667, 0.4683], ["C", 0.8333, 0.5, 0.4683], ["C", 0.0, 0.8333, 0.4683], ["C", 0.0, 0.3333, 0.4683], ["Si", 0.1667, 0.6667, 0.4277], ["Si", 0.3333, 0.0, 0.4277], ["Si", 0.1667, 0.1667, 0.4277], ["Si", 0.3333, 0.5, 0.4277], ["Si", 0.5, 0.8333, 0.4277], ["Si", 0.5, 0.3333, 0.4277], ["Si", 0.6667, 0.6667, 0.4277], ["Si", 0.8333, 0.0, 0.4277], ["Si", 0.6667, 0.1667, 0.4277], ["Si", 0.8333, 0.5, 0.4277], ["Si", 0.0, 0.8333, 0.4277], ["Si", 0.0, 0.3333, 0.4277], ["C", 1.0, 0.5, 0.4142], ["C", 0.1667, 0.8333, 0.4142], ["C", 0.0, 0.0, 0.4142], ["C", 0.1667, 0.3333, 0.4142], ["C", 0.3333, 0.6667, 0.4142], ["C", 0.3333, 0.1667, 0.4142], ["C", 0.5, 0.5, 0.4142], ["C", 0.6667, 0.8333, 0.4142], ["C", 0.5, 1.0, 0.4142], ["C", 0.6667, 0.3333, 0.4142], ["C", 0.8333, 0.6667, 0.4142], ["C", 0.8333, 0.1667, 0.4142], ["Si", 1.0, 0.5, 0.3734], ["Si", 0.1667, 0.8333, 0.3734], ["Si", 0.0, 0.0, 0.3734], ["Si", 0.1667, 0.3333, 0.3734], ["Si", 0.3333, 0.6667, 0.3734], ["Si", 0.3333, 0.1667, 0.3734], ["Si", 0.5, 0.5, 0.3734], ["Si", 0.6667, 0.8333, 0.3734], ["Si", 0.5, 1.0, 0.3734], ["Si", 0.6667, 0.3333, 0.3734], ["Si", 0.8333, 0.6667, 0.3734], ["Si", 0.8333, 0.1667, 0.3734], ["C", 0.1667, 0.6667, 0.3598], ["C", 0.3333, 0.0, 0.3598], ["C", 0.1667, 0.1667, 0.3598], ["C", 0.3333, 0.5, 0.3598], ["C", 0.5, 0.8333, 0.3598], ["C", 0.5, 0.3333, 0.3598], ["C", 0.6667, 0.6667, 0.3598], ["C", 0.8333, 0.0, 0.3598], ["C", 0.6667, 0.1667, 0.3598], ["C", 0.8333, 0.5, 0.3598], ["C", 0.0, 0.8333, 0.3598], ["C", 0.0, 0.3333, 0.3598], ["H", 0.1667, 0.6667, 0.3368], ["H", 0.3333, 0.0, 0.3368], ["H", 0.1667, 0.1667, 0.3368], ["H", 0.3333, 0.5, 0.3368], ["H", 0.5, 0.8333, 0.3368], ["H", 0.5, 0.3333, 0.3368], ["H", 0.6667, 0.6667, 0.3368], ["H", 0.8333, 0.0, 0.3368], ["H", 0.6667, 0.1667, 0.3368], ["H", 0.8333, 0.5, 0.3368], ["H", 0.0, 0.8333, 0.3368], ["H", 0.0, 0.3333, 0.3368], ["Si", 0.0035, 0.5028, 0.0006], ["Si", 0.1662, 0.8364, 0.0002], ["Si", 0.0013, 0.0034, 0.0008], ["Si", 0.1653, 0.3357, 0.0021], ["Si", 0.3338, 0.6663, 0.0005], ["Si", 0.3321, 0.1751, 0.9972], ["Si", 0.4999, 0.4972, 0.9993], ["Si", 0.6616, 0.8293, 0.9998], ["Si", 0.5057, 0.0067, 0.9991], ["Si", 0.6695, 0.3346, 0.0013], ["Si", 0.8369, 0.6752, 0.9999], ["Si", 0.8312, 0.169, 0.0007], ["C", 0.1687, 0.6703, 0.0135], ["C", 0.3353, 0.0056, 0.0111], ["C", 0.1664, 0.1702, 0.0139], ["C", 0.3337, 0.4997, 0.0143], ["C", 0.4987, 0.836, 0.0131], ["C", 0.5009, 0.3334, 0.013], ["C", 0.6664, 0.666, 0.0135], ["C", 0.8308, 0.9995, 0.0122], ["C", 0.6677, 0.1689, 0.0153], ["C", 0.8366, 0.5054, 0.0124], ["C", 0.0018, 0.8378, 0.0149], ["C", 0.9992, 0.3344, 0.0142], ["Si", 0.1673, 0.6676, 0.0542], ["Si", 0.334, 0.0016, 0.0532], ["Si", 0.167, 0.1673, 0.0544], ["Si", 0.3335, 0.4995, 0.0546], ["Si", 0.4994, 0.8339, 0.054], ["Si", 0.4995, 0.3328, 0.0539], ["Si", 0.6666, 0.6662, 0.054], ["Si", 0.8323, 0.9993, 0.0538], ["Si", 0.6665, 0.1665, 0.0549], ["Si", 0.8341, 0.5013, 0.0539], ["Si", 0.0001, 0.8341, 0.0547], ["Si", 0.9996, 0.3333, 0.0547], ["C", 0.1667, 0.5, 0.0677], ["C", 0.3333, 0.8333, 0.0677], ["C", 0.1667, 1.0, 0.0677], ["C", 0.3333, 0.3333, 0.0677], ["C", 0.5, 0.6667, 0.0677], ["C", 0.5, 0.1667, 0.0677], ["C", 0.6667, 0.5, 0.0677], ["C", 0.8333, 0.8333, 0.0677], ["C", 0.6667, 1.0, 0.0677], ["C", 0.8333, 0.3333, 0.0677], ["C", 0.0, 0.6667, 0.0677], ["C", 0.0, 0.1667, 0.0677], ["Si", 0.1667, 0.5, 0.1085], ["Si", 0.3333, 0.8333, 0.1085], ["Si", 0.1667, 1.0, 0.1085], ["Si", 0.3333, 0.3333, 0.1085], ["Si", 0.5, 0.6667, 0.1085], ["Si", 0.5, 0.1667, 0.1085], ["Si", 0.6667, 0.5, 0.1085], ["Si", 0.8333, 0.8333, 0.1085], ["Si", 0.6667, 1.0, 0.1085], ["Si", 0.8333, 0.3333, 0.1085], ["Si", 0.0, 0.6667, 0.1085], ["Si", 0.0, 0.1667, 0.1085], ["C", 0.1667, 0.6667, 0.1221], ["C", 0.3333, 0.0, 0.1221], ["C", 0.1667, 0.1667, 0.1221], ["C", 0.3333, 0.5, 0.1221], ["C", 0.5, 0.8333, 0.1221], ["C", 0.5, 0.3333, 0.1221], ["C", 0.6667, 0.6667, 0.1221], ["C", 0.8333, 0.0, 0.1221], ["C", 0.6667, 0.1667, 0.1221], ["C", 0.8333, 0.5, 0.1221], ["C", 0.0, 0.8333, 0.1221], ["C", 0.0, 0.3333, 0.1221], ["Si", 0.1667, 0.6667, 0.1628], ["Si", 0.3333, 0.0, 0.1628], ["Si", 0.1667, 0.1667, 0.1628], ["Si", 0.3333, 0.5, 0.1628], ["Si", 0.5, 0.8333, 0.1628], ["Si", 0.5, 0.3333, 0.1628], ["Si", 0.6667, 0.6667, 0.1628], ["Si", 0.8333, 0.0, 0.1628], ["Si", 0.6667, 0.1667, 0.1628], ["Si", 0.8333, 0.5, 0.1628], ["Si", 0.0, 0.8333, 0.1628], ["Si", 0.0, 0.3333, 0.1628], ["C", 1.0, 0.5, 0.1762], ["C", 0.1667, 0.8333, 0.1762], ["C", 0.0, 0.0, 0.1762], ["C", 0.1667, 0.3333, 0.1762], ["C", 0.3333, 0.6667, 0.1762], ["C", 0.3333, 0.1667, 0.1762], ["C", 0.5, 0.5, 0.1762], ["C", 0.6667, 0.8333, 0.1762], ["C", 0.5, 1.0, 0.1762], ["C", 0.6667, 0.3333, 0.1762], ["C", 0.8333, 0.6667, 0.1762], ["C", 0.8333, 0.1667, 0.1762], ["Si", 1.0, 0.5, 0.217], ["Si", 0.1667, 0.8333, 0.217], ["Si", 0.0, 0.0, 0.217], ["Si", 0.1667, 0.3333, 0.217], ["Si", 0.3333, 0.6667, 0.217], ["Si", 0.3333, 0.1667, 0.217], ["Si", 0.5, 0.5, 0.217], ["Si", 0.6667, 0.8333, 0.217], ["Si", 0.5, 1.0, 0.217], ["Si", 0.6667, 0.3333, 0.217], ["Si", 0.8333, 0.6667, 0.217], ["Si", 0.8333, 0.1667, 0.217], ["C", 0.1667, 0.6667, 0.2306], ["C", 0.3333, 0.0, 0.2306], ["C", 0.1667, 0.1667, 0.2306], ["C", 0.3333, 0.5, 0.2306], ["C", 0.5, 0.8333, 0.2306], ["C", 0.5, 0.3333, 0.2306], ["C", 0.6667, 0.6667, 0.2306], ["C", 0.8333, 0.0, 0.2306], ["C", 0.6667, 0.1667, 0.2306], ["C", 0.8333, 0.5, 0.2306], ["C", 0.0, 0.8333, 0.2306], ["C", 0.0, 0.3333, 0.2306], ["H", 0.1667, 0.6667, 0.2536], ["H", 0.3333, 0.0, 0.2536], ["H", 0.1667, 0.1667, 0.2536], ["H", 0.3333, 0.5, 0.2536], ["H", 0.5, 0.8333, 0.2536], ["H", 0.5, 0.3333, 0.2536], ["H", 0.6667, 0.6667, 0.2536], ["H", 0.8333, 0.0, 0.2536], ["H", 0.6667, 0.1667, 0.2536], ["H", 0.8333, 0.5, 0.2536], ["H", 0.0, 0.8333, 0.2536], ["H", 0.0, 0.3333, 0.2536], ["O", 0.4452, 0.4648, 0.7572], ["N", 0.0239, 0.0109, 0.9635], ["O", 0.6243, 0.6016, 0.6682], ["O", 0.9574, 0.6482, 0.6666], ["Si", 0.5543, 0.4418, 0.8892], ["N", 0.252, 0.8943, 0.8331], ["Si", 0.0806, 0.6492, 0.6462], ["Si", 0.7092, 0.0865, 0.7142], ["O", 0.5251, 0.9518, 0.8294], ["O", 0.5069, 0.6758, 0.917], ["O", 0.7214, 0.2118, 0.917], ["O", 0.6705, 0.192, 0.6661], ["O", 0.861, 0.7122, 0.9651], ["O", 0.1609, 0.462, 0.8271], ["Si", 0.1635, 0.3099, 0.8271], ["O", 0.0539, 0.5357, 0.8688], ["Si", 0.8218, 0.1916, 0.6609], ["Si", 0.2387, 0.287, 0.7026], ["O", 0.6212, 0.3057, 0.6245], ["N", 0.3979, 0.108, 0.6696], ["O", 0.6305, 0.4761, 0.9208], ["O", 0.9526, 0.7462, 0.7172], ["O", 0.7675, 0.1002, 0.7979], ["Si", 0.9942, 0.9108, 0.7802], ["Si", 0.8535, 0.1111, 0.7684], ["O", 0.2388, 0.3083, 0.7963], ["O", 0.2211, 0.0476, 0.8851], ["Si", 0.5026, 0.6819, 0.8824], ["Si", 0.5287, 0.6177, 0.7395], ["O", 0.7625, 0.1135, 0.8559], ["O", 0.9547, 0.0369, 0.7731], ["O", 0.8599, 0.8314, 0.6706], ["O", 0.9502, 0.3493, 0.6698], ["Si", 0.8489, 0.1875, 0.8269], ["O", 0.0186, 0.4839, 0.7187], ["O", 0.6744, 0.3212, 0.9664], ["Si", 0.425, 0.0473, 0.6998], ["O", 0.2099, 0.7809, 0.8973], ["O", 0.4773, 0.4943, 0.6217], ["Si", 0.2048, 0.0676, 0.6544], ["Si", 0.0327, 0.5002, 0.8346], ["O", 0.8194, 0.1798, 0.9657], ["N", 0.3832, 0.3439, 0.904], ["O", 0.1721, 0.6122, 0.6699], ["O", 0.54, 0.0333, 0.9643], ["O", 0.2679, 0.7758, 0.7487], ["O", 0.3385, 0.0372, 0.7281], ["Si", 0.9758, 0.7899, 0.6833], ["O", 0.8828, 0.354, 0.8269], ["O", 0.2326, 0.5111, 0.7628], ["O", 0.6291, 0.7973, 0.9653], ["O", 0.1891, 0.4039, 0.6954], ["Si", 0.1247, 0.8715, 0.8901], ["O", 0.874, 0.75, 0.7704], ["Si", 0.1687, 0.5032, 0.9504], ["O", 0.171, 0.1652, 0.6779], ["Si", 0.5835, 0.2, 0.8983], ["Si", 0.2343, 0.2079, 0.8882], ["O", 0.3382, 0.6402, 0.874], ["O", 0.4016, 0.9967, 0.783], ["O", 0.8088, 0.6637, 0.6245], ["Si", 0.1933, 0.6242, 0.8891], ["O", 0.6021, 0.3278, 0.8754], ["O", 0.3232, 0.1573, 0.626], ["O", 0.9304, 0.2867, 0.7601], ["Si", 0.4631, 0.5328, 0.6811], ["O", 0.0192, 0.8466, 0.9175], ["O", 0.3362, 0.7353, 0.7998], ["O", 0.004, 0.5151, 0.624], ["O", 0.5619, 0.5755, 0.8704], ["N", 0.4936, 0.4958, 0.9621], ["N", 0.3186, 0.2138, 0.961], ["O", 0.4897, 0.1981, 0.9261], ["O", 0.204, 0.26, 0.7375], ["O", 0.0598, 0.0082, 0.6289], ["O", 0.6757, 0.8111, 0.6275], ["O", 0.1476, 0.3324, 0.9633], ["Si", 0.3779, 0.8961, 0.8118], ["O", 0.9972, 0.182, 0.8271], ["Si", 0.5981, 0.9854, 0.8606], ["O", 0.2256, 0.2728, 0.8564], ["O", 0.6054, 0.8467, 0.8725], ["Si", 0.2849, 0.9338, 0.7568], ["Si", 0.6795, 0.1835, 0.9509], ["O", 0.1956, 0.3651, 0.6257], ["Si", 0.5371, 0.1606, 0.6449], ["N", 0.3318, 0.636, 0.9634], ["Si", 0.0821, 0.4639, 0.6887], ["Si", 0.3328, 0.6866, 0.7669], ["Si", 0.1505, 0.1743, 0.9485], ["Si", 0.7389, 0.7277, 0.6474], ["O", 0.5, 0.018, 0.6252], ["O", 0.4991, 0.7302, 0.7583], ["O", 0.7438, 0.251, 0.7222], ["Si", 0.8368, 0.6506, 0.7422], ["O", 0.1365, 0.9175, 0.6752], ["O", 0.3412, 0.648, 0.6239], ["O", 0.6829, 0.6322, 0.7328], ["O", 0.4658, 0.6306, 0.7083], ["O", 0.5197, 0.0461, 0.8818], ["O", 0.0251, 0.6346, 0.8197], ["O", 0.5353, 0.9917, 0.7071], ["Si", 0.4696, 0.3444, 0.9372], ["Si", 0.0087, 0.8477, 0.9515], ["O", 0.0318, 0.5017, 0.9657], ["O", 0.8066, 0.0833, 0.6878], ["Si", 0.3457, 0.5075, 0.6377], ["O", 0.1663, 0.7961, 0.6263], ["N", 0.8417, 0.1531, 0.6274], ["Si", 0.0716, 0.7992, 0.8316], ["O", 0.834, 0.4986, 0.7501], ["O", 0.1162, 0.1788, 0.9147], ["O", 0.1437, 0.9424, 0.7651], ["O", 0.4128, 0.3748, 0.6959], ["O", 0.1612, 0.5144, 0.9165], ["Si", 0.2732, 0.3804, 0.764], ["O", 0.012, 0.7895, 0.8642], ["Si", 0.8819, 0.3822, 0.739], ["O", 0.0087, 0.889, 0.8143], ["O", 0.1436, 0.8333, 0.9653], ["O", 0.7432, 0.0209, 0.7425], ["Si", 0.4963, 0.6513, 0.9506]]}, "definitions": "The barrier for holes is the channel's valence edge less the insulator's, and that for electrons is the insulator's conduction edge less the channel's. By our own rule, the glass's valence edge passes over one filled level for every 20 anions, which in oxides usually puts it 0.2 to 0.7 eV under the highest, and with nitrogen can put it further. Its conduction edge passes over up to as many empty levels that are spread over fewer than ten atoms.", "run_times": ["r²SCAN and HSE06 on the channel's crystal (8 atoms): 8 s on 16 vCPUs (Intel Xeon).", "melt, quench and vibrations of the glass with PET-MAD, 6 runs (119 atoms): 1,652 to 2,579 s each on 4 vCPUs (AMD EPYC).", "r²SCAN relaxation of the glass in the DFT code, 6 runs (119 atoms): 101 to 241 s each on 16 vCPUs (AMD EPYC, Intel Xeon).", "levels of the glass in the DFT code, once with HSE06 and twice with dielectric-dependent PBE0, 6 runs (119 atoms): 208 to 285 s each on 16 vCPUs (AMD EPYC).", "melt and quench of the insulator on the channel with PET-MAD, 10 runs (290 atoms): 1,496 to 2,733 s each on 16 vCPUs (AMD EPYC).", "r²SCAN relaxation of the stack in the DFT code, 10 runs (386 atoms): 144 to 553 s each on 16 vCPUs (AMD EPYC, Intel Xeon)."]}